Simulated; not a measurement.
{"material": "amorphous SiO₂/largely crystalline HfO₂ with an oxide layer of 75% Po and 25% Lu", "family": "dipole layers between amorphous silica and largely crystalline hafnia", "design": {"dopant": "Lu", "codopant": "Po", "share": 75}, "added_cations_1e14_per_cm2": {"Lu": 1.81, "Po": 5.44}, "method": "Learned potentials made this structure. NEP89 quenched the two films, and PET-MAD relaxed them, and then, with every mass set to 25 u, melted the middle of the stack at 5000 K, held it at 3200 K for 4.5 ps, cooled it to 1400 K in 9 ps and then to 100 K, and relaxed it. r²SCAN at 500 eV (PAW, Γ point, dipole correction) then relaxed it for up to 12 steps, towards 0.12 eV/Å. Atoms tagged 0 stayed where the potentials put them, and those tagged 2 moved as one body. The undoped stacks' and crystalline oxides' values were calculated beforehand in the DFT code, with the same PAW files. A threshold shift is the vacuum step of a blank, which is the same stack with a layer of HfO₂, less this stack's.", "check_against_measurements": "This method missed its check: for six elements, differences between mean shifts were 0.32 V off, where 0.25 was allowed and predicting no change gives 0.44. That supports a large change's direction, and not its size. The other quantities are unchecked. No measured shift was compared for Lu. No measured shift was compared for Po.", "limits": "There is no silicon channel, gate metal or fixed charge, and the layer was put at the interface by hand. The potentials have no explicit long-range electrostatics. PET-MAD's energies favour large dipoles more than r²SCAN's do, so it probably exaggerates differences between layers. The slab's free faces can set its gap. The melt's height is fixed by an assumed volume for each oxide, which the added thickness mostly repeats.", "note": "This is one small glass. Its step scatters from glass to glass by 0.6 to 1.2 V, depending on the layer, so only the mean of many is a prediction. A state's shares are as the DFT code divides it among the atoms, and another division would give other shares.", "zero_of_the_shifts": "The blank only adds HfO₂ to HfO₂, which should shift nothing, yet its vacuum step lies 0.26 ± 0.05 V from that of the stack with no layer, for an unknown cause. So the zero of these shifts is unsure by about that much, and those from the blank were mostly more negative than the measured ones.", "threshold_shift_of_all_cells_V": {"mean": -0.796, "standard_error": 0.071, "cells": 125, "mean_from_the_stack_with_no_layer": -0.527}, "r2SCAN": {"vacuum_step_hafnia_less_silica_eV": -0.914, "slab_gap_eV": 2.887, "highest_filled_state_shares": {"O": 0.96, "Si": 0.0, "Hf": 0.03, "Lu": 0.0, "Po": 0.01}, "lowest_empty_state_shares": {"O": 0.46, "Si": 0.01, "Hf": 0.02, "Lu": 0.01, "Po": 0.5}, "threshold_shift_V": -0.376, "largest_force_left_eV_per_angstrom": 0.527, "dopants": {"Lu": {"effective_coordination_number": 5.84, "oxygen_bond_angstrom": 2.222, "share_of_its_oxygens_on_Si": 0.31, "share_of_its_oxygens_on_Hf": 0.62}, "Po": {"effective_coordination_number": 3.17, "oxygen_bond_angstrom": 2.049, "share_of_its_oxygens_on_Si": 0.29, "share_of_its_oxygens_on_Hf": 0.35}}, "Si_O_Si_bridges": 41, "oxygens_on_one_Si": 14, "O_O_bonds": 0}, "structure_from_the_learned_potentials": {"cell_angstrom": [10.5, 10.5, 29.0], "elements": "O O O Si O Si Si Si Si O O O Si O O Si O O Si O Si O O Si O Si O Si O Si O O O O O Si O O Si O Si O O O O O O Si O O O O O O O Si O Si Si Si Si O Si O O O O O Si O O O O Hf O Hf Hf O O O O O O O O O Hf Hf O O O Hf O Hf O O O O Hf O Hf O O O Hf O Hf Hf O O O O Hf Hf Hf O Hf Hf O Hf O O O Hf Hf Hf O O O Hf O Hf O O O O O O O O Hf O O O O Lu O Po O O O O Lu O O Po O Po O O Po Po O O Po O O", "tags": "10100111100101111100001100001000111111010101001000010001111010110101010022122122122221112121112222212211211121221221111211112212122111212111122211111111111111111111111", "positions_angstrom": [[2.862, 5.206, 10.169], [8.64, 5.703, 7.486], [2.163, 9.789, 9.084], [5.654, 4.928, 6.676], [6.681, 10.021, 8.786], [6.038, 0.976, 9.041], [5.822, 3.711, 16.496], [3.416, 9.899, 15.65], [1.61, 4.81, 9.196], [6.353, 4.644, 8.123], [8.553, 8.902, 7.368], [3.17, 0.826, 16.291], [1.719, 0.686, 8.467], [8.233, 0.337, 12.017], [5.69, 4.163, 11.8], [9.61, 0.19, 11.124], [4.691, 0.798, 9.891], [9.751, 1.699, 10.499], [2.967, 1.622, 5.898], [2.766, 3.223, 5.587], [8.082, 9.222, 8.865], [2.188, 3.916, 7.956], [7.292, 7.92, 9.654], [0.64, 2.509, 10.655], [8.873, 7.211, 5.339], [7.969, 4.474, 8.333], [9.904, 9.843, 5.327], [2.728, 4.519, 6.541], [5.877, 3.013, 14.986], [0.227, 0.651, 5.868], [0.451, 7.987, 6.708], [4.494, 1.259, 5.405], [7.866, 5.61, 12.495], [9.268, 9.737, 9.825], [7.965, 4.534, 10.0], [3.069, 8.484, 9.154], [1.636, 1.737, 9.654], [5.088, 6.72, 10.816], [8.563, 2.838, 5.945], [3.276, 0.074, 11.867], [8.208, 5.837, 5.915], [7.058, 1.775, 10.02], [2.876, 1.287, 7.492], [5.8, 1.162, 12.269], [8.455, 3.114, 7.559], [5.592, 3.574, 5.811], [4.991, 9.351, 15.264], [9.53, 8.482, 6.154], [0.432, 0.506, 7.484], [6.58, 5.996, 5.868], [1.726, 0.815, 5.206], [2.683, 7.754, 10.554], [4.114, 5.325, 6.802], [0.811, 6.047, 8.495], [7.326, 1.817, 5.53], [5.751, 8.109, 10.199], [5.569, 9.247, 11.367], [4.767, 0.179, 11.401], [3.484, 6.428, 11.049], [1.43, 6.865, 7.243], [7.257, 1.585, 11.634], [1.761, 5.754, 6.092], [7.314, 4.39, 11.537], [0.505, 4.029, 10.078], [8.563, 4.352, 5.259], [3.101, 6.234, 12.628], [5.712, 1.647, 7.643], [4.675, 8.561, 9.054], [5.797, 2.002, 6.072], [0.386, 10.305, 11.994], [2.737, 7.598, 7.873], [9.898, 2.016, 5.564], [8.22, 3.051, 21.981], [9.693, 10.05, 23.365], [8.474, 1.055, 16.272], [9.695, 3.05, 23.365], [1.856, 8.3, 22.262], [6.862, 8.415, 20.168], [0.489, 4.798, 23.733], [2.969, 6.55, 21.978], [9.864, 6.508, 14.619], [5.69, 6.552, 21.784], [8.548, 1.301, 23.794], [3.297, 4.8, 23.792], [8.218, 6.553, 21.982], [0.589, 0.93, 14.744], [5.126, 2.901, 19.736], [1.85, 0.782, 13.068], [0.488, 8.3, 23.736], [1.092, 4.249, 17.74], [5.689, 10.05, 21.784], [5.462, 10.016, 19.694], [4.068, 9.947, 18.197], [0.34, 6.508, 19.624], [0.443, 3.049, 21.777], [5.737, 1.3, 23.741], [2.971, 3.05, 21.977], [8.549, 8.302, 23.794], [4.443, 3.049, 23.368], [7.134, 8.339, 13.581], [7.106, 1.301, 22.269], [3.296, 1.301, 23.791], [4.372, 4.797, 19.768], [1.491, 9.752, 18.179], [7.108, 4.801, 22.268], [6.656, 10.111, 17.995], [5.488, 6.547, 19.676], [0.285, 9.911, 19.723], [0.44, 10.049, 21.779], [6.88, 4.686, 20.022], [0.441, 6.55, 21.779], [8.55, 4.803, 23.793], [8.103, 4.968, 18.428], [7.104, 8.301, 22.271], [1.858, 4.798, 22.262], [1.333, 1.315, 20.036], [3.011, 4.868, 18.142], [2.726, 1.015, 18.285], [0.776, 1.741, 17.659], [4.44, 10.05, 23.369], [1.685, 8.192, 20.169], [4.375, 8.27, 20.041], [1.704, 4.87, 20.092], [7.778, 1.316, 18.204], [1.857, 1.3, 22.262], [9.694, 6.55, 23.365], [9.641, 4.93, 19.792], [5.738, 4.799, 23.738], [5.375, 6.221, 14.381], [4.441, 6.549, 23.368], [5.692, 3.049, 21.784], [3.007, 8.282, 18.515], [6.944, 6.635, 18.314], [7.907, 8.403, 16.097], [3.296, 8.3, 23.79], [9.122, 0.037, 18.91], [0.488, 1.301, 23.733], [6.77, 1.373, 20.069], [4.119, 6.638, 18.127], [3.313, 2.916, 18.56], [0.419, 3.259, 19.304], [2.968, 10.05, 21.978], [8.217, 10.051, 21.981], [5.736, 8.3, 23.743], [2.934, 8.458, 16.331], [8.057, 8.461, 18.377], [4.371, 4.407, 16.625], [0.401, 7.43, 16.257], [1.202, 2.521, 12.142], [7.879, 2.977, 12.176], [6.043, 2.67, 17.808], [4.178, 1.138, 19.976], [3.698, 7.534, 14.332], [9.53, 6.537, 17.636], [9.693, 8.156, 19.734], [4.507, 3.752, 13.605], [8.978, 2.985, 18.421], [0.793, 5.423, 13.476], [0.802, 3.894, 14.623], [2.713, 9.632, 14.199], [10.264, 2.247, 15.952], [7.029, 9.845, 15.012], [7.206, 4.57, 16.594], [3.428, 2.108, 13.638], [7.388, 6.457, 14.397], [1.874, 6.465, 14.972], [1.581, 6.773, 17.919]]}, "structure_after_r2SCAN": {"cell_angstrom": [10.5, 10.5, 29.0], "elements": "O O O Si O Si Si Si Si O O O Si O O Si O O Si O Si O O Si O Si O Si O Si O O O O O Si O O Si O Si O O O O O O Si O O O O O O O Si O Si Si Si Si O Si O O O O O Si O O O O Hf O Hf Hf O O O O O O O O O Hf Hf O O O Hf O Hf O O O O Hf O Hf O O O Hf O Hf Hf O O O O Hf Hf Hf O Hf Hf O Hf O O O Hf Hf Hf O O O Hf O Hf O O O O O O O O Hf O O O O Lu O Po O O O O Lu O O Po O Po O O Po Po O O Po O O", "tags": "10100111100101111100001100001000111111010101001000010001111010110101010022122122122221112121112222212211211121221221111211112212122111212111122211111111111111111111111", "positions_angstrom": [[2.859, 5.126, 10.131], [8.64, 5.703, 7.486], [2.142, 9.777, 9.081], [5.654, 4.928, 6.676], [6.681, 10.021, 8.786], [6.066, 0.988, 9.03], [6.138, 3.65, 16.218], [3.939, 10.048, 15.444], [1.585, 4.792, 9.171], [6.353, 4.644, 8.123], [8.553, 8.902, 7.368], [3.628, 0.982, 16.058], [1.719, 0.686, 8.467], [8.321, 0.323, 12.036], [5.724, 4.139, 11.781], [9.675, 0.165, 11.102], [4.736, 0.793, 9.885], [9.761, 1.672, 10.47], [2.967, 1.622, 5.898], [2.766, 3.223, 5.587], [8.082, 9.222, 8.865], [2.188, 3.916, 7.956], [7.315, 7.9, 9.596], [0.622, 2.518, 10.638], [8.873, 7.211, 5.339], [7.969, 4.474, 8.333], [9.904, 9.843, 5.327], [2.728, 4.519, 6.541], [6.097, 2.889, 14.75], [0.227, 0.651, 5.868], [0.451, 7.987, 6.708], [4.494, 1.259, 5.405], [7.944, 5.561, 12.413], [9.273, 9.706, 9.833], [7.993, 4.499, 9.983], [3.074, 8.49, 9.146], [1.646, 1.724, 9.676], [5.164, 6.624, 10.618], [8.563, 2.838, 5.945], [3.288, -0.115, 11.668], [8.208, 5.837, 5.915], [7.114, 1.754, 10.002], [2.876, 1.287, 7.492], [5.887, 1.018, 12.226], [8.455, 3.114, 7.559], [5.592, 3.574, 5.811], [5.505, 9.607, 14.918], [9.53, 8.482, 6.154], [0.432, 0.506, 7.484], [6.58, 5.996, 5.868], [1.726, 0.815, 5.206], [2.754, 7.682, 10.528], [4.114, 5.325, 6.802], [0.811, 6.047, 8.495], [7.326, 1.817, 5.53], [5.774, 8.074, 10.112], [5.58, 9.125, 11.36], [4.811, 0.097, 11.355], [3.586, 6.335, 10.915], [1.43, 6.865, 7.243], [7.304, 1.542, 11.611], [1.761, 5.754, 6.092], [7.334, 4.338, 11.504], [0.47, 4.023, 10.042], [8.563, 4.352, 5.259], [3.339, 6.094, 12.51], [5.712, 1.647, 7.643], [4.677, 8.593, 9.018], [5.797, 2.002, 6.072], [0.466, 10.296, 11.946], [2.737, 7.598, 7.873], [9.898, 2.016, 5.564], [8.564, 3.06, 21.669], [10.038, 10.059, 23.054], [8.867, 1.267, 15.977], [10.039, 3.059, 23.054], [2.2, 8.309, 21.951], [7.181, 8.422, 19.856], [0.833, 4.807, 23.422], [3.313, 6.559, 21.666], [10.213, 5.935, 14.733], [6.034, 6.561, 21.472], [8.892, 1.31, 23.482], [3.641, 4.809, 23.48], [8.562, 6.562, 21.67], [0.906, 0.965, 14.631], [5.457, 2.932, 19.463], [2.028, 0.807, 12.927], [0.833, 8.31, 23.424], [1.358, 4.297, 17.463], [6.033, 10.059, 21.473], [5.803, 10.033, 19.392], [4.414, 9.99, 17.906], [0.656, 6.519, 19.331], [0.787, 3.058, 21.466], [6.082, 1.309, 23.429], [3.316, 3.059, 21.666], [8.893, 8.311, 23.483], [4.787, 3.058, 23.056], [7.571, 8.296, 13.362], [7.451, 1.31, 21.958], [3.64, 1.31, 23.479], [4.681, 4.809, 19.474], [1.834, 9.793, 17.847], [7.452, 4.81, 21.956], [7.012, 10.142, 17.677], [5.78, 6.556, 19.373], [0.637, 9.915, 19.417], [0.784, 10.058, 21.467], [7.188, 4.686, 19.713], [0.785, 6.56, 21.467], [8.894, 4.812, 23.482], [8.411, 4.971, 18.144], [7.449, 8.311, 21.959], [2.202, 4.808, 21.951], [1.672, 1.321, 19.75], [3.307, 4.86, 17.837], [3.075, 1.047, 18.033], [1.088, 1.791, 17.416], [4.784, 10.059, 23.057], [2.02, 8.198, 19.83], [4.697, 8.29, 19.693], [2.03, 4.896, 19.767], [8.13, 1.325, 17.927], [2.201, 1.31, 21.95], [10.038, 6.56, 23.054], [9.939, 4.946, 19.536], [6.082, 4.809, 23.426], [5.614, 6.394, 14.208], [4.785, 6.558, 23.056], [6.037, 3.058, 21.472], [3.339, 8.306, 18.156], [7.211, 6.633, 17.977], [8.46, 8.553, 15.835], [3.64, 8.309, 23.478], [9.487, 0.06, 18.582], [0.833, 1.31, 23.422], [7.125, 1.387, 19.764], [4.382, 6.614, 17.835], [3.64, 2.943, 18.28], [0.725, 3.281, 19.058], [3.312, 10.06, 21.667], [8.561, 10.06, 21.67], [6.081, 8.309, 23.431], [3.538, 8.54, 16.033], [8.384, 8.456, 18.099], [4.696, 4.384, 16.311], [0.529, 7.376, 15.986], [1.149, 2.583, 12.143], [7.908, 2.934, 12.163], [6.381, 2.673, 17.545], [4.519, 1.159, 19.695], [3.973, 7.746, 13.997], [9.767, 6.532, 17.45], [10.027, 8.183, 19.442], [4.58, 3.732, 13.596], [9.319, 3.02, 18.115], [1.263, 5.353, 13.351], [2.065, 4.044, 14.502], [3.109, 9.834, 14.048], [10.635, 2.381, 15.749], [7.535, 9.899, 14.65], [7.505, 4.548, 16.26], [3.644, 2.095, 13.158], [7.571, 6.436, 14.262], [2.065, 6.85, 14.537], [1.827, 6.853, 17.52]]}, "run_times": ["melt and quench of 2 cells with the learned potential PET-MAD, 64 runs (167 atoms): 2,198 to 5,566 s each on 4 vCPUs (AMD EPYC, Intel Xeon).", "r²SCAN relaxation, 126 runs (167 atoms): 464 to 2,508 s each on 16 vCPUs (AMD EPYC, Intel Xeon).", "HSE06 single point, 4 runs (167 atoms): 649 to 1,400 s each on 16 vCPUs (AMD EPYC, Intel Xeon)."]}